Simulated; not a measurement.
{"formula": "Y3Au2Cd3", "space_group": "P-62m", "property": "Mössbauer parameters", "of": {"nucleus": "197Au"}, "method": {"name": "r²SCAN", "program": "dft", "known_error": "Those of linear gold(I) were 11 to 38% too small, and those of square-planar gold(III) up to 1.9 mm/s off, most of all where the measured one is near zero."}, "notes": ["Spin–orbit coupling is left out, which can move the gradients at and beside Au. In our tests it moved some heavy elements' by next to nothing, and Bi's in Bi₂Se₃ by over half.", "The line was fitted to shifts from −1.47 to +2.45 mm/s, so one outside that range may be further off."], "structure": {"cell": {"a": 7.662, "c": 3.778}, "sites": [["Y", "3f", 0.4144, 0, 0], ["Au", "2d", "1/3", "2/3", 0.5], ["Cd", "3g", 0.7742, 0, 0.5]], "relaxed_in": "r²SCAN", "starting_structure": "a calculated one from the Alexandria database"}, "values": {"sites": {"Au": {"isomer_shift_mm_per_s": null, "quadrupole_splitting_mm_per_s": 1.7, "Vzz_1e21_V_per_m2": 16.0, "asymmetry": 0, "Vzz_axis": "along c"}}}, "ground_state": {"method": "r²SCAN", "program": "dft", "energy_above_hull_meV_per_atom": 14, "magnetic_order": "none"}, "notes_on_the_results": {"notes": ["The parameters are for atoms at rest. Velocities are for the γ ray of 77.3 keV. The splitting has the sign of eQVzz, for the ground level's tabulated quadrupole moment Q of +547 mb (Stone, IAEA, INDC(NDS)-0833, 2021).", "At Au the isomer shift comes out as +6.85 mm/s.", "By Löwdin's projections in the DFT code, Au's d orbitals hold 9.59 electrons, and dxy + dx²−y² − (dxz + dyz)/2 − dz² is +0.01, with z along the axis of Vzz. These counts move charge from anions to cations, so they compare only between sites with like neighbours, and to about 0.03 electron. A positive imbalance makes Vzz more positive, but uneven p orbitals, which aren't counted, often outweigh it.", "The isomer shift is against a source in Pt, from the density at the nucleus by a straight line that is fitted to the measured shifts of 12 sites. It misses those by nearly a fifth of their range, so the shift isn't given as a value."]}, "run_times": {"this_property": ["r²SCAN single point with electric field gradients (8 atoms, 2,662 k-points): 2.8 min on 4 vCPUs (Intel Xeon).", "r²SCAN single point with electric field gradients on a coarser k-mesh as a check (8 atoms, 1,377 k-points): 75 s on 4 vCPUs (Intel Xeon).", "r²SCAN single point (8 atoms, 637 k-points): 33 s on 4 vCPUs (Intel Xeon).", "Together these used 18 vCPU-minutes."]}}